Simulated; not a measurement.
{"property": "capture of carriers at a defect's level", "host": "Hf₀.₅Zr₀.₅O₂ in hafnia's polar orthorhombic form, with Hf and Zr in alternate (001) planes", "formula": "HfZrO4", "space_group": "Pc", "defect": "W on a site of Hf next to an interstitial H", "symbol": "W_Hf–H_i", "level": "(-2/-3)", "method": "Every value is calculated by DFT, and not measured, in our plane-wave PAW DFT code. Each is under its method's name: the screened hybrid HSE06; DD-r²SCAN, which is r²SCAN with a share of 1/ε∞ = 0.205 of unscreened exact exchange; the middle-range hybrid HISS; or plain r²SCAN, whose gap is too narrow. The cell has 144 sites, on r²SCAN's lattice, with one mean-value k-point and smooth cutoffs centred on 510 eV (HSE06 and HISS) and 540 eV (DD-r²SCAN and r²SCAN). Each charge's start came from a search of many sites, shapes and spins in r²SCAN and HSE06, on an earlier build. HSE06 relaxed those starts. To find two states that a downhill path joins, one charge's structure is then given the other charge and relaxed. Each method relaxed both states at those spins, and followed each along the line through the minima, with closed shells kept unpolarised. Lower electronic states were searched for at both minima's structures, and not at the other points. The points take a looser SCF tolerance than the default, which moved a test's energy by under 0.2 meV. Where the carrier leaves its orbital on the defect, the difference of the two curves is extended as a straight line. Levels have Kumagai and Oba's correction (Phys. Rev. B 89, 195205), and count from that method's own band edges. The ions beyond the cell are added, as a second vibration that a point charge displaces, to the relaxation energies, Huang–Rhys factors, light, barriers and cross-sections. Cross-sections follow Alkauskas, Yan and Van de Walle (Phys. Rev. B 90, 075202), on each method's anharmonic curves. All take HSE06's electron–phonon coupling with the bands within 26 meV of the edge, uncorrected for the cell's charge, and a point charge's Sommerfeld factor at HSE06's harmonic mean mass. That analysis is by our own code. There is no spin–orbit coupling, dispersion term, vibrational entropy or narrowing of the gap by vibrations.", "lab_check": {"result": "This kind missed most of the marks that were set before it was compared with measurements. Only its levels passed. The figures are HSE06's, mostly for Si, Ge and GaN, and no gate oxide or silicon nitride was checked.", "levels": "Passed in HSE06 and DD-r²SCAN, and missed in the other two. 55 of 57 were found, and missed by 0.13 eV on average (10% of the gap), and by up to 0.67. DD-r²SCAN's missed by 0.13, HISS's by 0.18 and r²SCAN's by 0.28. Differences within a host missed by 0.14 eV, which is 90% of their mean size, though those over 0.2 eV had the right sign in 93% of pairs. The only three in oxides (Ga₂O₃ and ZnO) were all about 0.4 eV too shallow (34 to 71% of their depth). HSE06's gaps of GaN and AlN are 8% too narrow, and the other hybrids' 5 to 16% too wide. Oxides' gaps may be further off.", "relaxation_energies": "Missed. 20 were too large by 0.17 eV on average (53% of the measured mean), as an offset and not a factor, and the other hybrids' were larger still. In GaN about 0.07 eV of that comes from how the measured ones are defined. Changes within a host were good to 28%, and those over 0.1 eV had the right sign in 96% of pairs. Ten phonon energies were 37% too low, largely as they leave out the ions beyond the cell.", "light": "Missed. All 16 energies were too low, by 0.45 eV on average (17%; DD-r²SCAN's missed by 12% and HISS's by 11%) and by up to 1.3 in ZnO, though changes over 0.2 eV within a host all had the right sign. Ten widths in GaN were within 11% on average, but their order was unreliable.", "cross_sections": "Missed badly. 30 of 44 got a value. The 16 that release under three times their relaxation energy were off by a median factor of 10, and by up to 10⁵. The other 14 were off by a median factor of about 6,000, and by up to 10¹⁰ or more, nearly all too low, as were all 7 at attractive centres.", "barriers": "Missed. The cross-sections' own had a value for only 11, which missed by 0.02 eV on average, or as much as their size. Of the 16 classical barriers on the curves, 8 were under 0.1 eV, and the rest were 0.12 to 2.3 eV. So a high barrier or a small cross-section here doesn't show that the real capture is slow."}, "known_error": "A random sample, of 69 levels of 25 defects, was repeated in HSE06 in a cell about twice as large, at one k-point. In gaps over 2 eV the levels moved by 0.3% of the gap on average, the relaxation energies by 1.5% of their mean and the barriers by 5% of theirs. In narrower gaps those were 1.3%, 7% and 27%, the last mostly in a few cases. Cross-sections typically moved under twofold, but at worst by over 10⁵ (in Ge). By the later, fuller set of those repeats, about one in nine distances between the minima, and one in seven Huang–Rhys factors, moved by 10% or more. Searching 26 crossings in all coordinates changed their barriers by about 20% of their mean, and lowered 5 by over 0.1 eV. In a small cell, VASP's HSE06 repeated 172 sums of the two relaxation energies to 0.3% of their mean in the wider gaps, and to 0.5% in the narrower. In one more it ended in another electronic state, and was 55% higher. A barrier that rests on an extended curve is rough. Searching 61 defects again, with three times the random moves, found a lower state at 7 of their 183 stable charges (4%).", "definitions": "Q is the mass-weighted distance along the straight line from the higher charge's minimum (x = 0) to the lower's (x = 1). A charge's relaxation energy is its energy at the other's structure above its own minimum. Its phonon energy is from the cell's curvature along Q about that minimum, and its Huang–Rhys factor counts the phonons in its relaxation. A barrier on the curves is the least classical energy at which the two states meet, with the carrier at its band's edge. Tunnelling or a crossing off the line can make a real activation energy far lower, and a repulsive centre's field adds to it. Marcus's is (released − λ)²/4λ, for the mean relaxation energy λ, where the two are within twofold. A capture is inverted if it releases more than the final charge's relaxation energy. Light's energies are vertical ones, between the level and that band's edge. They're given where they lie in the gap and both charges keep the carrier on the defect, and don't show that it glows. A width is at half height, for a Gaussian. It takes one vibration along the line for all those in the cell, and so is narrower than they would give wherever soft and stiff ones both take part. A cross-section is for direct capture by many phonons alone, into one final structure, and is the coefficient over √(3kT/m), with the density-of-states mass. It leaves out capture through excited or hydrogen-like states, other vibrations, Auger capture and light, so a real one can be far larger. The carrier is taken to be in its band, though many oxides trap holes by themselves. A host's atom between the sites, with an empty site beside it, has sometimes just swung aside by about 1 Å, with its bonds whole. A small v is a vacancy.", "notes_with_values_in_HSE06_unless_they_name_another_method": ["In this host HSE06 traps a hole with no defect, about 0.35 eV from its band's edge. So a defect binds one only by as much as its level is deeper than that.", "Some of these results are doubtful; see the notes after them."], "band_gap_eV": {"HSE06": 5.62, "DD-r²SCAN": 6.33, "HISS": 6.49, "r²SCAN": 4.47}, "level_above_valence_band_eV": {"HSE06": 5.29, "DD-r²SCAN": 5.77, "HISS": 6.08, "r²SCAN": 4.46}, "distance_between_the_minima_u½Å": {"HSE06": 2.47, "DD-r²SCAN": 2.4, "HISS": 2.48, "r²SCAN": 2.06}, "longest_move_of_an_atom_Å": {"HSE06": 0.14, "DD-r²SCAN": 0.13, "HISS": 0.17, "r²SCAN": 0.09}, "part_of_each_relaxation_energy_from_ions_beyond_the_cell_eV": 0.29, "states": [{"charge": -2, "net_spin_μB": 1, "structure_in_HSE06": "One W lies 0.59 Å from a 7-fold site of Hf, with 1 H at 1.72 Å, 6 O at 2.06 to 2.29 Å and 1 Zr at 2.91 Å. One H lies between the sites, with 1 W at 1.72 Å, 4 O at 2.10 to 2.20 Å, 1 Zr at 2.17 Å and 1 Hf at 2.20 Å. Those two atoms are 1.72 Å apart. Of the host's other atoms, these have drawn together: O–Hf from 3.44 to 2.70 Å.", "relaxation_energy_eV": {"HSE06": 0.79, "DD-r²SCAN": 0.81, "HISS": 0.87, "r²SCAN": 0.67}, "phonon_energy_meV": {"HSE06": 26, "DD-r²SCAN": 28, "HISS": 28, "r²SCAN": 27}, "Huang_Rhys_factor": {"HSE06": 23.0, "DD-r²SCAN": 23.0, "HISS": 24.0, "r²SCAN": 18.0}}, {"charge": -3, "net_spin_μB": 0, "structure_in_HSE06": "One W lies 0.65 Å from a 7-fold site of Hf, with 1 H at 1.72 Å, 6 O at 2.10 to 2.37 Å and 1 Zr at 2.86 Å. One H lies between the sites, with 1 W at 1.72 Å, 4 O at 2.10 to 2.26 Å, 1 Zr at 2.12 Å and 1 Hf at 2.17 Å. Those two atoms are 1.72 Å apart. Of the host's other atoms, these have drawn together: O–Hf from 3.44 to 2.69 Å.", "relaxation_energy_eV": {"HSE06": 0.7, "DD-r²SCAN": 0.73, "HISS": 0.79, "r²SCAN": 0.58}, "phonon_energy_meV": {"HSE06": 25, "DD-r²SCAN": 26, "HISS": 27, "r²SCAN": 25}, "Huang_Rhys_factor": {"HSE06": 20.0, "DD-r²SCAN": 20.0, "HISS": 22.0, "r²SCAN": 15.0}}], "electron_capture": {"reaction": "W_Hf–H_i(-2) + e⁻ → W_Hf–H_i(-3)", "centre": "repulsive", "energy_released_eV": {"HSE06": 0.33, "DD-r²SCAN": 0.56, "HISS": 0.41, "r²SCAN": 0.01}, "barrier_on_the_curves_eV": {"HSE06": 0.06, "DD-r²SCAN": 0.01, "HISS": 0.05}, "Marcus's_barrier_eV": {"HSE06": 0.06, "DD-r²SCAN": 0.01, "HISS": 0.05, "r²SCAN": 0.15}, "absorbed_light_that_frees_the_carrier_eV": {"HSE06": 1.12, "DD-r²SCAN": 1.38, "HISS": 1.28, "r²SCAN": 0.68}, "direct_multiphonon_cross_section_at_300_K_cm²": {"HSE06": 1.9e-19, "DD-r²SCAN": 9.7e-19, "HISS": 2.2e-19, "r²SCAN": 2.2e-21}, "its_range_among_the_hybrids_in_decades": 0.7, "in_HSE06": {"coupling_eV_per_u½Å": 0.014, "coupling_taken_at": "W_Hf–H_i(-3)", "Sommerfeld_factor_at_300_K": 0.0004, "coefficient_at_300_K_cm³_per_s": 1.7e-12, "cross_section_cm²": {"150 K": 1.3e-20, "450 K": 7.2e-19}, "its_activation_energy_near_300_K_eV": 0.09}}, "hole_capture": {"reaction": "W_Hf–H_i(-3) + h⁺ → W_Hf–H_i(-2)", "centre": "attractive", "energy_released_eV": {"HSE06": 5.29, "DD-r²SCAN": 5.77, "HISS": 6.08, "r²SCAN": 4.46}, "barrier_on_the_curves_eV": {"HSE06": "over 2.5", "DD-r²SCAN": "over 2.5", "HISS": "over 2.5", "r²SCAN": "over 2.5"}, "Marcus's_barrier_eV": {"HSE06": "over 2.5", "DD-r²SCAN": "over 2.5", "HISS": "over 2.5", "r²SCAN": "over 2.5"}, "emitted_light_eV": {"HSE06": 4.5, "DD-r²SCAN": 4.95, "HISS": 5.21, "r²SCAN": 3.79}, "its_width_at_0_K_eV": {"HSE06": 0.46, "DD-r²SCAN": 0.47, "HISS": 0.48, "r²SCAN": 0.44}, "doubts_on_the_cross_section": "In HSE06 the capture releases over three times its relaxation energy, where one vibration gives far too little, and other routes usually take over. An attractive centre often captures much faster through its hydrogen-like states.", "direct_multiphonon_cross_section_at_300_K_cm²": {"HSE06": "under 1e-24", "DD-r²SCAN": "under 1e-24", "HISS": "under 1e-24", "r²SCAN": "under 1e-24"}, "in_HSE06": {"coupling_eV_per_u½Å": 0.0041, "coupling_taken_at": "W_Hf–H_i(-2)", "Sommerfeld_factor_at_300_K": 27.0}}, "agreement_between_methods": {"the_level_lies": {"in the gap's upper half": "HSE06, DD-r²SCAN, HISS and r²SCAN"}, "the_lower_barrier_on_the_curves_is": {"the electron's": "HSE06, DD-r²SCAN, HISS and r²SCAN"}, "the_electron's_capture_is": {"not inverted": "HSE06, DD-r²SCAN, HISS and r²SCAN"}, "the_hole's_capture_is": {"inverted": "HSE06, DD-r²SCAN, HISS and r²SCAN"}, "range_of_λ_among_the_hybrids_as_percent_of_its_mean": 11}, "atoms_in_HSE06": {"orbital_that_takes_the_carrier": "By Löwdin's projections at x = 0.5 and one k-point, which can make like atoms differ, it has 70% on W1 (mostly d) and 6% on Zr1 (mostly d), and 2% on the half of the atoms that is furthest from the defect.", "bonds_and_near_distances_that_change_most_Å_from_-2_to_-3": ["O1–Zr2 2.940 → 2.788", "O6–W1 2.262 → 2.366", "O5–W1 2.189 → 2.260", "O8–Hf1 2.300 → 2.366", "Hf2–O10 2.155 → 2.218", "Hf1–O9 2.197 → 2.261"], "columns": "atom | place at x = 0, in Å from the defect's middle | move to x = 1, in Å | moments at x = 0 and 1, in μB | Bader charges likewise", "nearest_atoms": ["H1 | 0.10 0.83 0.19 | -0.03 0.02 -0.01 | 0.00 0.00 | -0.45 -0.48", "W1 | -0.10 -0.83 -0.19 | 0.07 0.00 0.01 | 0.81 0.00 | 1.95 1.60", "O1 | 1.22 0.02 -1.52 | -0.04 0.07 -0.11 | 0.03 0.00 | -1.32 -1.33", "O2 | 0.76 -2.50 0.75 | -0.04 -0.05 0.04 | 0.02 0.00 | -1.35 -1.35", "O3 | 0.81 2.73 0.76 | 0.00 0.01 -0.01 | 0.00 0.00 | -1.38 -1.38", "O4 | -0.20 -0.42 1.87 | 0.04 -0.01 0.02 | 0.01 0.00 | -1.30 -1.31", "Zr1 | -0.81 1.55 2.02 | 0.00 -0.04 -0.02 | 0.02 0.00 | 2.69 2.64", "O5 | -1.40 0.48 -1.37 | -0.02 -0.01 -0.04 | 0.02 0.00 | -1.33 -1.33", "Hf1 | 2.08 1.55 -0.47 | -0.02 -0.06 0.04 | 0.00 0.00 | 2.73 2.70", "O6 | -1.81 -2.06 0.62 | -0.05 0.00 0.03 | 0.01 0.00 | -1.35 -1.35", "O7 | 0.50 -2.37 -1.77 | -0.01 -0.01 -0.04 | 0.02 0.00 | -1.38 -1.38", "O8 | 0.52 2.62 -1.78 | -0.02 0.03 -0.01 | 0.00 0.00 | -1.39 -1.39", "Zr2 | -0.80 1.52 -3.04 | 0.02 -0.02 0.01 | 0.01 0.00 | 2.72 2.72", "Hf2 | 2.13 -3.42 -0.58 | -0.04 0.09 0.01 | 0.01 0.00 | 2.77 2.73", "O9 | 3.15 2.93 -1.80 | 0.00 -0.01 0.00 | 0.00 0.00 | -1.39 -1.40", "O10 | 3.88 -4.45 -1.29 | -0.01 0.02 -0.01 | 0.00 0.00 | -1.38 -1.39"]}, "curves_in_HSE06": {"columns": "x | Q in u½Å | the cell's energy in eV above its own minimum, of W_Hf–H_i(-2) | of W_Hf–H_i(-3). Brackets mark a point that the curve leaves out, as one charge's electrons are changing their state there or before it, and a dash one that wasn't obtained.", "points": ["-2.29 | -5.65 | 2.593 | –", "-1.68 | -4.15 | 1.400 | (2.499)", "-1.10 | -2.71 | 0.600 | (1.644)", "-0.53 | -1.31 | 0.139 | 0.927", "0.00 | 0.00 | 0.000 | 0.415", "0.25 | 0.62 | 0.031 | 0.238", "0.50 | 1.24 | 0.126 | 0.108", "0.75 | 1.85 | 0.283 | 0.027", "1.00 | 2.47 | 0.506 | 0.000", "1.57 | 3.87 | 1.252 | 0.150", "2.13 | 5.25 | 2.331 | 0.613", "2.68 | 6.63 | 3.750 | 1.410", "3.26 | 8.05 | 5.583 | 2.609"]}, "host_crystal": {"primitive_cell_Å": ["0.0000 5.0511 0.0000", "-0.0077 0.0000 5.0781", "5.2654 0.0000 -0.0080"], "supercell_matrix": [[-2, 1, -1], [1, -2, -1], [-1, -2, 1]], "nearest_image_Å": 12.5, "means_over_directions_in_r²SCAN": {"optical_permittivity": 4.88, "static_permittivity": 23.6, "mean_longitudinal_optical_phonon_meV": 83}, "masses_of_one_band_and_valley_in_HSE06": {"electron": {"density_of_states": 1.8, "harmonic_mean": 1.8}, "hole": {"density_of_states": 2.5, "harmonic_mean": 1.7}}}, "notes_on_the_results": {"notes_with_values_in_HSE06_unless_they_name_another_method": ["This W_Hf–H_i(-3) lies 0.36 eV above the lowest that was found at that charge, and so is metastable. The level between the two charges' lowest states is at 4.93 eV from the valence band's edge."]}, "run_times": ["HSE06 relaxation and search for lower electronic states in our DFT code, 4 runs (145 atoms): 31 to 45 s each on one H100.", "HSE06 in our DFT code: both charges' relaxations, the points of both curves, and the searches for lower electronic states (145 atoms): 259 s on one H100.", "HSE06 relaxation of the perfect supercell, and band edges in the primitive cell, in our DFT code (144 atoms): 24 s on one H200.", "HSE06 electron–phonon couplings with the band edges in our DFT code (145 atoms): 176 s on one H100.", "DD-r²SCAN in our DFT code: both charges' relaxations, the points of both curves, and the searches for lower electronic states (145 atoms): 394 s on one H100.", "DD-r²SCAN relaxation of the perfect supercell, and band edges in the primitive cell, in our DFT code (144 atoms): 24 s on one H200.", "HISS in our DFT code: both charges' relaxations, the points of both curves, and the searches for lower electronic states (145 atoms): 368 s on one H100.", "HISS relaxation of the perfect supercell, and band edges in the primitive cell, in our DFT code (144 atoms): 34 s on one H200.", "r²SCAN in our DFT code: both charges' relaxations, the points of both curves, and the searches for lower electronic states (145 atoms): 1,158 s on 32 vCPUs (Intel Xeon 6975P-C).", "r²SCAN relaxation of the perfect supercell, and band edges in the primitive cell, in our DFT code (144 atoms): 17 s on 32 vCPUs (AMD EPYC)."]}